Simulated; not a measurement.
{"formula": "SrAgPoF", "space_group": "P4/nmm", "property": "refractive index and optical absorption", "method": {"name": "r²SCAN by independent particles, moved to HSE06's gap, without excitons, local fields, phonons or spin–orbit coupling", "program": "dft", "known_error": "In our test on PbTe, whose gap spin–orbit coupling nearly closes, this method falsely made it a solar cell of 28% efficiency."}, "notes": ["If p, d or f levels of Po form a band edge, spin–orbit coupling mixes them, which can shrink the spread between polarisations.", "The onsets share the error of HSE06's gap. We have no test against measurement on compounds of Po or At, and in our tests on 56 of Tl, Pb or Bi, HSE06 without spin–orbit coupling missed the measured gap by 0.5 eV on average, and was usually too wide.", "The remaining notes are on the crystal's structure and ground state.", "Nearly all the compounds of Po from which the hull is built are copies of like elements' compounds, so a missing competing phase is likelier than usual.", "The ground state's two gaps alone don't show whether spin–orbit coupling has inverted the bands.", "Without spin–orbit coupling, the gap in r²SCAN of a compound of Pb, Bi or Po can be far wider than the real one, as it is in PbTe and Bi₂Te₃.", "With spin–orbit coupling a gap in r²SCAN is usually too narrow, unless the bands are inverted, so it needn't be nearer the real one than the gap without."], "caution": "Some of these results are doubtful; see the notes after them.", "values": {"refractive_index_at_long_wavelengths": 2.67, "electronic_permittivity": 7.14, "refractive_index_at_589_nm": 2.93, "refractive_index_at_589_nm_by_polarisation": {"across c": 2.96, "along c": 2.89}, "birefringence_at_long_wavelengths": 0.084, "birefringence_at_589_nm": 0.065, "abbe_number": null, "onset_of_direct_absorption_at_1_per_μm_eV": 1.32, "onset_above_band_gap_eV": 0.04, "onset_of_direct_absorption_at_10_per_μm_eV": 2.55, "direct_absorption_at_589_nm_per_μm": 6.5, "efficiency_of_an_ideal_solar_cell_0.5_μm_thick_by_direct_absorption_percent": 31.1}, "structure": {"origin_choice": 2, "cell": {"a": 4.394, "c": 9.935}, "sites": [["Sr", "2c", 0.25, 0.25, 0.3714], ["Ag", "2a", 0.75, 0.25, 0], ["Po", "2c", 0.25, 0.25, 0.7977], ["F", "2b", 0.75, 0.25, 0.5]], "relaxed_in": "r²SCAN", "starting_structure": "a calculated one, made by putting other elements into a structure from the Materials Project or the Crystallography Open Database, with its cell estimated from like compounds, by learned potentials and a fit to DFT's volumes"}, "ground_state": {"method": "r²SCAN", "program": "dft", "energy_above_hull_meV_per_atom": 15, "magnetic_order": "none"}, "notes_on_the_results": {"notes": ["Spin–orbit coupling takes much of HSE06's gap, so this spectrum, which lacks it, may be far from the real one.", "Every transition is moved up by 0.26 eV, which makes the least direct gap 1.28 eV, as in HSE06. That is also its band gap.", "The transition across r²SCAN's least direct gap, at Γ, is allowed: its Kane energy 2|p|²/m is 4.12 eV, as a mean over polarisations (6.2 across c and 0.00 along c). That is summed over the 2 transitions within about 0.03 eV of the lowest.", "Some polarisation reaches 1 per μm at 1.30 eV, and at 2.53 eV all of them do, a spread of 1.23 eV. By axis, it is first reached at 1.30 eV across c and 2.53 eV along c.", "Up to 8 eV, the mean ε₂, smoothed by 0.1 eV, has 5 peaks, of which the lowest in energy and the most prominent are 3.3 at 2.8 eV, 15 at 4.3 eV, 15 at 4.9 eV and 7.6 at 5.7 eV.", "Light of 589 nm lies above the direct gap, so the index there is the real part of a complex one, which we haven't tested and which can change fast with the wavelength. The mean index rises by 0.0876 from 656 to 486 nm, for an Abbe number of 22.0, which doesn't count, since the crystal absorbs at or near those wavelengths.", "Sunlight (AM1.5G) offers 36.3 mA/cm² above the band gap of 1.28 eV, of which a film 500 nm thick on a mirror, with no reflection at its front, absorbs 34.3. With only the radiative loss of a perfect absorber with that gap, a film's efficiency would be 31.1%.", "Spin–orbit coupling, which is left out, narrows the least direct gap by 0.68 eV, and may move the onsets by as much. The absorption at 589 nm could then be much stronger. A solar cell's efficiency could be far from this one.", "Spin–orbit coupling may invert these bands, which would make this spectrum's edge false."]}, "run_times": {"this_property": ["HSE06 single point with band energies (8 atoms, 72 k-points, bands at 2 k-points): 71 s on 16 vCPUs (Intel Xeon).", "r²SCAN single point with independent-particle optics, 2 runs (8 atoms, 100 k-points): 23 s (1 k-point for the optics, 23 empty bands) and 4.0 min (46 empty bands, k·p interpolation between the k-points) on 4 vCPUs (Intel Xeon).", "Together these used 36 vCPU-minutes."]}}